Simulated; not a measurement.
{"material": "amorphous Ti₄₈Ta₂₅Nb₇Te₂₀ oxide", "nominal_atomic_percent": {"Nb": 2.22, "O": 68.35, "Ta": 7.91, "Te": 6.33, "Ti": 15.19}, "how_its_cells_were_made": "The learned potential PET-MAD-S 1.6 cooled 6 melts of about 99 atoms (starting temperature 2900 to 3900 K) at 64 to 86 K/ps, with its pressure corrected to DFT's, to 45% of their starting temperature, and then to 300 K in a few ps. VASP, in r²SCAN+rVV10 without spin, then relaxed each glass's atoms and volume at 0 K. Springs kept the hot anions from pairing. So fast a quench leaves more disorder than a real glass has, and the composition may really crystallise or unmix.", "cell": "Number 5 of 6. One cell's values scatter about the glass's.", "atoms_in_the_cell": {"Nb": 2, "O": 67, "Ta": 8, "Te": 6, "Ti": 15}, "structure": {"method": "A learned potential's quench, last relaxed in r²SCAN+rVV10 by our DFT code.", "cubic_cell_side_angstrom": 11.027, "positions_angstrom": {"Nb": [[9.4, 7.21, 0.21], [4.55, 3.88, 1.57]], "O": [[3.91, 8.17, 3.54], [0.42, 7.01, 7.45], [8.43, 8.22, 1.9], [4.27, 0.18, 8.69], [4.37, 3.22, 8.32], [10.24, 8.57, 5.53], [10.77, 7.17, 1.56], [9.59, 2.41, 8.66], [10.84, 4.23, 1.97], [4.2, 2.29, 2.64], [5.3, 6.34, 9.7], [7.26, 1.2, 10.29], [10.83, 9.95, 7.67], [6.76, 9.9, 8.96], [7.65, 7.82, 5.42], [2.74, 6.66, 9.74], [7.54, 0.89, 4.38], [9.6, 0.19, 9.65], [8.82, 5.55, 6.76], [6.97, 10.14, 6.34], [10.52, 4.82, 8.35], [4.99, 2.16, 10.85], [4.05, 5.96, 1.46], [10.78, 6.93, 9.88], [1.55, 2.02, 2.48], [3.57, 3.63, 5.71], [8.51, 3.48, 3.3], [10.87, 4.52, 5.49], [0.91, 6.96, 3.99], [9.14, 1.15, 1.35], [2.11, 4.57, 7.86], [4.97, 8.43, 7.81], [2.16, 1.64, 4.89], [2.56, 8.05, 5.96], [1.89, 4.4, 3.69], [8.37, 6.21, 9.69], [8.41, 5.75, 1.1], [8.69, 3.58, 10.98], [4.59, 10.7, 1.33], [10.25, 1.02, 3.82], [1.0, 4.64, 10.66], [6.13, 4.44, 0.73], [5.77, 7.98, 0.61], [3.0, 8.41, 0.77], [4.37, 10.33, 5.95], [6.82, 3.69, 9.14], [0.25, 2.16, 11.01], [5.16, 6.44, 5.3], [1.37, 10.11, 5.17], [9.13, 0.2, 6.64], [0.96, 10.25, 2.26], [1.33, 0.9, 8.52], [8.33, 2.83, 6.32], [9.38, 6.26, 3.75], [6.52, 6.1, 7.44], [2.93, 3.66, 0.76], [7.1, 10.27, 0.81], [6.25, 1.24, 7.52], [2.13, 9.25, 8.24], [4.51, 4.55, 3.4], [8.79, 8.16, 7.84], [11.02, 2.21, 6.65], [8.94, 8.8, 10.5], [3.06, 10.71, 3.36], [6.76, 1.83, 2.15], [2.29, 10.98, 10.92], [6.35, 6.82, 2.94]], "Ta": [[10.54, 0.85, 7.9], [9.45, 1.9, 10.69], [5.97, 0.89, 0.84], [3.25, 9.45, 4.82], [0.9, 8.73, 6.77], [1.02, 0.58, 3.67], [2.76, 10.09, 1.45], [1.19, 5.7, 9.25]], "Te": [[2.84, 2.91, 7.29], [10.33, 7.86, 3.36], [1.38, 5.48, 5.16], [6.62, 8.66, 2.14], [7.16, 6.02, 5.61], [4.72, 6.58, 7.9]], "Ti": [[9.28, 4.88, 2.49], [9.86, 3.65, 6.97], [3.04, 2.92, 3.95], [4.15, 7.06, 0.08], [5.54, 10.21, 7.52], [2.58, 10.74, 9.12], [1.11, 3.31, 1.08], [7.61, 1.14, 6.17], [5.79, 2.24, 9.05], [7.95, 10.3, 10.13], [9.52, 6.47, 8.19], [8.65, 9.14, 6.41], [7.4, 4.77, 10.5], [8.55, 1.67, 3.08], [4.71, 6.45, 3.52]]}}, "density": {"method": "The volume that VASP's r²SCAN+rVV10 gave after the learned potential's quench.", "known_error": "It was 4% from the measured density (root mean square) in 45 oxide glasses and dense films.", "g_per_cm3": 5.19}, "thermal_conductivity": {"method": "Calculated by the harmonic theory of Allen and Feldman, in r²SCAN+rVV10 without spin, by our plane-wave PAW DFT code. That relaxed the cell's atoms again at its volume, to 0.003 eV/Å, and found its force constants by perturbation theory, at 500 eV and Γ. They were interpolated to 4×4×4 wavevectors, with the long-ranged forces of the Born charges. A mode's diffusivity sums its couplings to the others by the heat flux, and we gave that sum's delta function a Gaussian's standard deviation of 1.1 meV, which is four spacings of the lower half of the modes. The modes have Bose–Einstein statistics, and the structure is frozen at every temperature. Anharmonicity, the long free paths of sound waves, any electrons' heat and a film's interfaces are left out.", "known_error": "It usually reads low, and it failed its check on films. For about 55 bulk oxide glasses at room temperature, it gave a median 0.8 of the measured value, and 0.65 to 1.1 for eight in ten. About a quarter of those were measured as diffusivities, which we multiplied by our own heat capacities. For 19 oxide and nitride films the median was 0.8 too, but that range was 0.5 to 1.6, and it predicted the changes between one laboratory's films no better than assuming none. In–Zn and In–Ga–Zn oxides read 0.45 to 0.75, and no oxide of Hf or Zr could be checked. Other temperatures are nearly unchecked, and the cold values can be much lower still, as Si₃N₄'s was at 100 K.", "cautions": ["Some of these results are doubtful; see the notes after them."], "at_300_k_w_per_m_k": 0.766, "along_x_y_and_z_at_300_k_w_per_m_k": [0.792, 0.718, 0.788], "by_temperature_w_per_m_k": {"100 K": 0.39, "150 K": 0.532, "200 K": 0.635, "250 K": 0.71, "300 K": 0.766, "400 K": 0.839, "500 K": 0.881, "600 K": 0.908}, "notes_on_the_results": {"cautions": ["In this cell, some interpolated modes away from Γ are imaginary, and are left out."]}}, "dielectric_response": {"method": "Perturbation theory in r²SCAN+rVV10 by our DFT code, on a shifted 2×2×2 mesh, with the ions' part from the harmonic modes at Γ. One soft mode can dominate that part in a cell.", "known_error": "These weren't themselves checked against measurements. In 356 oxide cells both constants were a median 2% above those of a method in VASP, whose static constant erred by about 25% against measured oxides. That one was 1.6 to 1.8 times too high for five of nine films with much La or Zr, and only 0.4 to 0.6 of the four highest measured constants, those of Nb₂O₅, SrTa₂O₆, LaLuO₃ and a bismuth borate.", "electronic_dielectric_constant": 4.7, "static_dielectric_constant": 39.2, "mean_born_charges_e": {"Nb": 6.32, "O": -2.5, "Ta": 6.11, "Te": 4.47, "Ti": 5.27}}, "run_times": ["r²SCAN+rVV10 relaxation, perturbation theory with a field and Allen–Feldman sums in our DFT code (98 atoms): 597 s on 16 vCPUs (AMD EPYC)."]}